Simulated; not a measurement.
{"series": "Ti(CH3C(CH2)CH3)(CH3)Cl2* → Ti(CH3)Cl2* + CH3C(CH2)CH3*, on the clean faces of conductors", "what_changes": "the face", "about": "These values are gathered from the members' own records, and the series may have further members that aren't given here. A pair of members is compared in the methods that have both. The methods disagree on it if two put it in opposite orders, each by more than any stated margin, and it's otherwise too close to tell if one is within that margin. Signs are counted likewise. A percentage is null where the mean size is within the margin. Agreement between methods doesn't show that they're right.", "quantities": [{"quantity": "the reaction's energy, in eV", "methods_and_checks": ["Plane-wave PAW DFT. rev-vdW-DF2 made the structures and vibrations, from starts that learned potentials proposed, and r²SCAN+rVV10, optB88-vdW and RPBE are single points on those structures. optB88-vdW is close kin to rev-vdW-DF2, so their agreement shows little, and RPBE has no dispersion, so it binds large fragments too weakly. A star marks what is adsorbed. Each fragment is alone in its cell on a clean face, where a film that grows is crowded and rough. Energies are electronic, with no zero-point energy unless they say so. Against 9 binding energies of H, O and small molecules on Ru, Rh and Ir, derived from measurements, the mean absolute error was 0.33 eV (29% of the mean size) in rev-vdW-DF2, 0.49 (43%) in r²SCAN+rVV10, 0.33 (29%) in optB88-vdW and 0.29 (25%) in RPBE. In rev-vdW-DF2, all of them were too strong. RPBE's error is mostly that of NH₃ and two alkanes, which it binds too weakly or not at all. In rev-vdW-DF2, 7 differences between them of over 0.2 eV (0.61 on average) were 25% off, and 100% had the right sign. So rev-vdW-DF2 missed our pass mark (0.2 eV and 25%, with differences under 50% off and 85% right in sign). Trends between faces are barely tested. No measured case had a halogen, a precursor or a large ligand, or was on Mo or a compound. In all 26 whole reactions that were checked against tabulated enthalpies (of metal halides, carbonyls and RuO₄), all four methods put the way from the gaseous precursor to the film too far uphill, by a mean 1.6 to 1.9 eV a molecule (47% to 57% of the mean size). Their spread doesn't show this error, and how it's shared among the steps is unknown."], "members": [{"member": "Al₃Ti(110)", "note": "Ti(CH3)Cl2* has a moment in r²SCAN+rVV10 that differs from rev-vdW-DF2's by over 2 μB, so that energy may include the slab's own magnetism.", "rev-vdW-DF2": 0.16, "r²SCAN+rVV10": 0.06, "optB88-vdW": 0.15, "RPBE": -0.32}, {"member": "γ-TiAl(110)", "note": "Ti(CH3)Cl2* has a moment, but r²SCAN+rVV10 would make the whole slab a magnet. So that method ran without spin, and its energy includes rev-vdW-DF2's change with spin, of -0.01 eV. Ti(CH3)Cl2* has a moment in RPBE that differs from rev-vdW-DF2's by over 2 μB, so that energy may include the slab's own magnetism.", "rev-vdW-DF2": 0.0, "r²SCAN+rVV10": 0.02, "optB88-vdW": 0.0, "RPBE": -0.53}], "agreement": {"margin": 0.05, "all methods but RPBE": {"on_each_member's_sign": {"agree": 1, "disagree": 0, "too_close_to_tell": 1}, "on_each_pair's_order": {"agree": 0, "disagree": 0, "too_close_to_tell": 1}}, "all methods": {"on_each_member's_sign": {"agree": 0, "disagree": 1, "too_close_to_tell": 1}, "on_each_pair's_order": {"agree": 0, "disagree": 0, "too_close_to_tell": 1}}, "r²SCAN+rVV10 against rev-vdW-DF2": {"on_each_member's_sign": {"agree": 1, "disagree": 0, "too_close_to_tell": 1}, "on_each_pair's_order": {"agree": 0, "disagree": 0, "too_close_to_tell": 1}, "mean_difference": -0.04, "mean_absolute_difference_as_percent_of_the_mean_size": 75.0, "mean_absolute_difference_in_changes_between_members_as_percent_of_their_mean_size": 75.0}, "optB88-vdW against rev-vdW-DF2": {"on_each_member's_sign": {"agree": 1, "disagree": 0, "too_close_to_tell": 1}, "on_each_pair's_order": {"agree": 1, "disagree": 0}, "mean_difference": -0.005, "mean_absolute_difference_as_percent_of_the_mean_size": 6.3, "mean_absolute_difference_in_changes_between_members_as_percent_of_their_mean_size": 6.3}, "RPBE against rev-vdW-DF2": {"on_each_member's_sign": {"agree": 0, "disagree": 1, "too_close_to_tell": 1}, "on_each_pair's_order": {"agree": 1, "disagree": 0}, "mean_difference": -0.505, "mean_absolute_difference_as_percent_of_the_mean_size": 631.2, "mean_absolute_difference_in_changes_between_members_as_percent_of_their_mean_size": 31.3}}}, {"quantity": "the barrier, as the rise from the reactants to the highest of them, the top and the products, in eV", "methods_and_checks": ["Plane-wave PAW DFT. rev-vdW-DF2 made the structures and vibrations, from starts that learned potentials proposed, and r²SCAN+rVV10, optB88-vdW and RPBE are single points on those structures. optB88-vdW is close kin to rev-vdW-DF2, so their agreement shows little, and RPBE has no dispersion, so it binds large fragments too weakly. A star marks what is adsorbed. Each fragment is alone in its cell on a clean face, where a film that grows is crowded and rough. Energies are electronic, with no zero-point energy unless they say so. Against 15 barriers of small molecules on Ru, Rh, Ir and NiAl, derived from measurements (three are those of functionals that match molecular beams, one of them RPBE), the mean absolute error was 0.41 eV (46% of the mean size) in rev-vdW-DF2, 0.50 (55%) in r²SCAN+rVV10, 0.35 (39%) in optB88-vdW and 0.16 (18%) in RPBE. On average rev-vdW-DF2 put the 7 from the gas 0.56 eV (77%) too low, the 5 splittings on the surface 0.29 eV (31%) too low and the 3 recombinations 0.28 eV (22%) too high. In rev-vdW-DF2, 29 differences between them of over 0.2 eV (0.87 on average) were 58% off, and 86% had the right sign. So rev-vdW-DF2 missed our pass mark (0.2 eV and 25%, with differences under 50% off and 85% right in sign). RPBE met it. Trends between faces are barely tested. No measured case had a halogen, a precursor or a large ligand, or was on Mo or a silicide. In all 26 whole reactions that were checked against tabulated enthalpies (of metal halides, carbonyls and RuO₄), all four methods put the way from the gaseous precursor to the film too far uphill, by a mean 1.6 to 1.9 eV a molecule (47% to 57% of the mean size). Their spread doesn't show this error, and how it's shared among the steps is unknown."], "members": [{"member": "Al₃Ti(110)", "note": "The saddle's mode hardly changes the reacting Ti–C distance, so it's mainly another motion, such as a turn, a slide or an approach to the slab. Ti(CH3)Cl2* has a moment in r²SCAN+rVV10 that differs from rev-vdW-DF2's by over 2 μB, so that energy may include the slab's own magnetism.", "r²SCAN+rVV10": 0.72, "optB88-vdW": 0.75, "RPBE": 0.75}, {"member": "γ-TiAl(110)", "note": "On the lowest proposed path DFT found no saddle, and its start relaxed straight to the products. Ti(CH3)Cl2* has a moment, but r²SCAN+rVV10 would make the whole slab a magnet. So that method ran without spin, and its energy includes rev-vdW-DF2's change with spin, of -0.01 eV. Ti(CH3)Cl2* has a moment in RPBE that differs from rev-vdW-DF2's by over 2 μB, so that energy may include the slab's own magnetism.", "r²SCAN+rVV10": 0.21, "optB88-vdW": 0.16, "RPBE": 0.0}]}]}